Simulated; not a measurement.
{"formula": "AuAlS2", "space_group": "P6_3/mmc", "property": "relaxed structure and formation energy", "method": {"name": "r²SCAN", "program": "our DFT code", "known_error": "On compounds other than oxides and halides in our tests, it missed measured formation enthalpies by 0.06 eV per atom and volumes by 1.6% on average. Its competing phases and elements may have used any of our builds. Put on one zero, their energies agreed within 0.13 meV per atom in nine of ten, but about one magnetic run in fifty ended in another state."}, "notes": ["A learned potential took the relaxation's first steps, and DFT finished it. No distortion of lower symmetry was looked for, except any that an order of spins or orbitals brings, so the crystal may be unstable against one.", "The values with spin–orbit coupling rest on a further run, with no atom moved. All the others leave it out. In our tests on six compounds, our DFT code and VASP differed by 0.01 eV per atom on average in the coupling's effect on the formation energy.", "The hull is built from a list of measured and predicted phases of these elements, in the same method. Most of those were relaxed by a learned potential and then loosely by DFT, which in a few left the potential's cell as it was.", "In our tests the cohesive energies of 22 transition metals missed by 0.4 eV per atom on average, and a compound carries its elements' errors in proportion.", "The formation energy is relative to fcc Au, fcc Al and orthorhombic S₈.", "The gap in r²SCAN is typically 20 to 30% too narrow, by our tests."], "caution": "Some of these results are doubtful; see the notes after them.", "values": {"formation_energy_eV_per_atom": -0.857, "energy_above_hull_meV_per_atom": 0, "cohesive_energy_eV_per_atom": 4.09, "band_gap_eV": 1.97, "gap_is_direct": false, "least_direct_gap_eV": 2.22, "density_g_per_cm3": 6.17, "volume_Å3_per_atom": 19.39, "magnetic_order": "none", "formation_energy_with_spin_orbit_eV_per_atom": -0.846, "band_gap_with_spin_orbit_eV": 1.89, "least_direct_gap_with_spin_orbit_eV": 2.03, "dimensions_of_bonding": 3, "is_polar": false, "nearest_neighbours_Å": {"Au–S": 2.3, "Al–S": 2.41}, "neighbours": {"Au": "2 S at 2.30 Å (180° apart)", "Al": "6 S at 2.41 Å [AlS₆ octahedron, angles 85 to 95°]", "S": "1 Au at 2.30 Å and 3 Al at 2.41 Å"}, "shortest_distances_of_other_pairs_Å": {"Au–Au": 3.54, "Al–Al": 3.54}, "lowest_mixture_of_other_formulas": [{"formula": "Al2S3", "space_group": "I4_1/amd", "share_of_atoms": 0.625, "formation_energy_eV_per_atom": -1.244, "structure_is_from": "the Materials Project"}, {"formula": "Au2S", "space_group": "Pn-3m", "share_of_atoms": 0.375, "formation_energy_eV_per_atom": -0.112, "structure_is_from": "the Materials Project"}], "energy_above_that_mixture_meV_per_atom": -38}, "structure": {"cell": {"a": 3.541, "c": 14.285}, "sites": [["Au", "2c", "1/3", "2/3", 0.25], ["Al", "2a", 0, 0, 0], ["S", "4f", "1/3", "2/3", 0.089]], "relaxed_in": "r²SCAN", "before_relaxation": {"source": "a calculated one, made by putting other elements into a structure from the Materials Project or the Crystallography Open Database and relaxing it with the learned potential PET-OMat", "space_group": "P6_3/mmc", "cell": {"a": 3.58, "c": 14.34}, "sites": [["Au", "2c", "1/3", "2/3", 0.25], ["Al", "2a", 0, 0, 0], ["S", "4f", "1/3", "2/3", 0.0887]]}}, "notes_on_the_results": {"notes": ["Through its 6 S, Al shares edges with 6 Al. That count leaves out Au.", "Another structure of this formula, one from OQMD in space group R-3m, lies 1 meV per atom below the crystal, which counts as a tie, and has nearly the same volume.", "No moments survive from a start with parallel spins.", "The band gap is indirect, from a point near k = (0.17, 0, 0) to M. The least direct gap lies at M. Here k is in the reciprocal axes of the conventional cell."]}, "run_times": {"relaxation_and_ground_state": ["The learned potential PET-MAD, first guess at the structure, which DFT may not use (8 atoms): 10 s on 4 vCPUs (AMD EPYC).", "Our DFT code, r²SCAN single point, 3 runs (8 atoms): from 8 s (98 k-points, spin-polarised) to 9 s (363 k-points) on 4 vCPUs (AMD EPYC), summing to 25 s.", "Our DFT code, r²SCAN relaxation (8 atoms, 98 k-points, 5 steps): 9 s on 4 vCPUs (AMD EPYC).", "Our DFT code, r²SCAN single point with band energies, 2 runs (8 atoms, 98 k-points): 9 s (bands at 15 k-points) and 12 s (bands at 54 k-points) on 4 vCPUs (AMD EPYC).", "Our DFT code, r²SCAN+SOC single point with band energies (8 atoms, 72 k-points, bands at 8 k-points): 15 s on 4 vCPUs (AMD EPYC).", "Together these used 5.3 vCPU-minutes."]}}